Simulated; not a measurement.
{"formula": "TlCo(SO4)2", "space_group": "C2/m", "property": "orbital make-up of the electronic states", "method": {"name": "r²SCAN+U (U = 2.3 eV on Co), with Löwdin's projections of the states", "program": "our DFT code", "known_error": "In our tests on eleven compounds of Cr to Ni, VASP's U, which acts on other orbitals than our DFT code's, gave the d states 1 to 9 points more of the valence edge, in one made the lowest empty state another band's, and moved the d states' centre up by up to 0.4 eV and the anion's p down by up to 0.6 in the five where those were compared, while another choice of orbitals often changes a share by 10 to 60% of itself."}, "notes": ["Our DFT code projects the states on free atoms' orbitals, made orthogonal by Löwdin's method, and our own script averages over energy, so counts and shares are approximate.", "A shell's centre is the mean energy of the middle 80% of its filled states, over all its element's atoms, and its marks are the means around their 10% and 90% points. Its count includes its share of the bonds, so a formally empty shell has one too.", "What a shell has below the lowest energy that is counted, as in the 2s bands of N, O and F, is left out, so its count can be short.", "Energies are from the valence-band top, and states are counted down to −12 eV, or −17 for Tl 6s. A shell may have gaps between its marks, so its centre is a mean and needn't be a level. Weight in a distant band can pull a mark far out, and the centre too.", "The U lowers the filled states of the shell that it acts on and raises the empty ones, so these figures depend on its size.", "The shares of the highest filled and the lowest empty state are means over any states that are degenerate with them. Those within 0.3 eV can differ, since a flatter band nearby can outweigh that state.", "The rest of the states lies in shells that aren't named, such as most elements' outer s, or in no orbital, as between the atoms. Most metals' empty p shells aren't projected on, so their neighbours' counts and shares take in part of that weight.", "These states are calculated without spin–orbit coupling, which would split Tl 6p.", "The remaining notes are on the crystal's structure and ground state.", "In our tests on oxides, the gap in r²SCAN with a U missed measured ones by 0.5 eV on average, and was about as often too wide as too narrow.", "r²SCAN+U can choose the wrong magnetic order, or give one to a crystal that really has none."], "caution": "The crystal's structure or ground state is in some doubt; see the notes after the results.", "values": {"filled_shells": {"Tl 6s": {"electrons_per_atom": 2.0, "centre_eV": -1.58, "lower_mark_eV": -4.1, "upper_mark_eV": -0.3}, "Tl 6p": {"electrons_per_atom": 0.4, "centre_eV": -3.66, "lower_mark_eV": -8.2, "upper_mark_eV": -1.2}, "Co 3d": {"electrons_per_atom": 6.8, "centre_eV": -4.75, "lower_mark_eV": -7.6, "upper_mark_eV": -1.3}, "S 3p": {"electrons_per_atom": 1.2, "centre_eV": -6.16, "lower_mark_eV": -7.7, "upper_mark_eV": -3.2}, "O 2p": {"electrons_per_atom": 4.9, "centre_eV": -2.98, "lower_mark_eV": -7.4, "upper_mark_eV": -0.4}}, "shares_within_0.3_eV_of_the_valence_band_top_percent": {"O 2p": 87, "Tl 6s": 8, "Co 3d": 4, "the rest": 1}, "shares_within_0.3_eV_of_the_conduction_band_bottom_percent": {"Co 3d": 77, "O 2p": 21, "S 3p": 1, "the rest": 1}, "shares_of_the_highest_filled_state_percent": {"O 2p": 87, "Tl 6s": 7, "Co 3d": 5, "the rest": 1}, "shares_of_the_lowest_empty_state_percent": {"Co 3d": 81, "O 2p": 17, "S 3p": 1, "the rest": 1}}, "structure": {"cell": {"a": 8.111, "b": 5.189, "c": 8.137, "beta": 96.26}, "sites": [["Tl", "2a", 0, 0, 0], ["Co", "2c", 0, 0, 0.5], ["S", "4i", 0.3758, 0, 0.6886], ["O", "4i", 0.2436, 0, 0.549], ["O", "4i", 0.3174, 0, 0.8508], ["O", "8j", 0.0173, 0.2678, 0.3273]], "relaxed_in": "r²SCAN+U (U = 2.3 eV on Co)", "starting_structure": "a calculated one from the Alexandria database"}, "ground_state": {"method": "r²SCAN+U", "program": "our DFT code", "energy_above_hull_meV_per_atom": 39, "magnetic_order": "antiferromagnetic", "kind_of_order_is_decided_in_this_method": false}, "notes_on_the_results": {"notes": ["The remaining notes are on the crystal's structure and ground state.", "In its magnetic order, a distortion shifts atoms by up to 0.01 Å, which is averaged out in the structure that is given.", "The electrons with a U may settle in several states, and this is the lowest that a search found in this cell."]}, "run_times": {"this_property": ["Our DFT code, r²SCAN+U single point with density of states (24 atoms, 54 k-points, 588-point k-mesh for the density of states, spin-polarised): 5.0 min on 16 vCPUs (Intel Xeon)."]}}